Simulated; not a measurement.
{"formula": "BaSbP", "space_group": "P2_1/m", "property": "Mössbauer parameters", "of": {"nucleus": "121Sb"}, "method": {"name": "r²SCAN+rVV10", "program": "dft", "known_error": "In our tests its isomer shifts missed 16 measured ones by 0.5 mm/s on average, and its quadrupole couplings missed 83 measured ones of various elements, three of them Sb's, by 10% in the median."}, "notes": ["The parameters are for atoms at rest. Velocities are for the γ ray of 37.13 keV. The coupling is eQVzz, for the ground level's tabulated quadrupole moment Q of −543 mb (Stone, IAEA, INDC(NDS)-0833, 2021).", "The isomer shift is against InSb, from the density at the nucleus by a straight line that is fitted to the measured shifts of 16 sites. In our tests that line put InSb itself at +0.47 mm/s, and not at zero. How well it ranks similar crystals hasn't been tested.", "Spin–orbit coupling is left out, which can move the gradients at and beside Sb. In our tests it moved some heavy elements' by next to nothing, and Bi's in Bi₂Se₃ by over half."], "values": {"sites": {"Sb": {"isomer_shift_mm_per_s": -1.29, "quadrupole_coupling_mm_per_s": 16.84, "Vzz_1e21_V_per_m2": -38.4, "asymmetry": 0.05, "Vzz_axis": "at 87° to its shortest bond (to Sb)"}}}, "structure": {"cell": {"a": 4.502, "b": 4.171, "c": 9.958, "beta": 101.8}, "sites": [["Ba", "2e", 0.0896, 0.25, 0.196], ["Sb", "2e", 0.7136, 0.25, 0.49], ["P", "2e", 0.4766, 0.25, 0.9457]], "relaxed_in": "r²SCAN+rVV10", "starting_structure": "a calculated one, made by putting other elements into a structure from the Materials Project or the Crystallography Open Database and relaxing it with the learned potential PET-OMat"}, "ground_state": {"method": "r²SCAN+rVV10", "program": "dft", "energy_above_hull_meV_per_atom": 37, "magnetic_order": "none"}, "notes_on_the_results": {"notes": ["By Löwdin's projections, Sb's valence shell holds 1.66 s and 3.38 p electrons, of which the p orbital along the axis of Vzz holds 1.41 electrons, and the two across it 0.98 each on average. These counts move charge from anions to cations, so they compare only between sites with like neighbours, and to about 0.03 electron. In our tests such counts followed large changes of a gradient, but not always those of about 10%. In a few test crystals an s electron was worth about −19 mm/s of shift, and a p electron +1."]}, "run_times": {"this_property": ["r²SCAN+rVV10 single point with electric field gradients, 2 runs (6 atoms): 9 s (990 k-points) and 20 s (2,240 k-points) on 16 vCPUs (AMD EPYC).", "r²SCAN+rVV10 single point (6 atoms, 480 k-points): 16 s on 16 vCPUs (AMD EPYC).", "Together these used 12 vCPU-minutes."]}}